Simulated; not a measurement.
{"material": "ScAg₄ on Ge(001)", "family": "metallic compounds on silicon and germanium", "design": {"semiconductor": "Ge", "face": "(001)", "contact": "ScAg4"}, "name": "ScAg₄ on Ge(001)", "semiconductor": "Ge", "semiconductor_face": "(001)", "contact": "ScAg4", "contact_structure": "relaxed from COD 2105374", "contact_space_group": "I4/m", "spin": "none, so any magnetic order is left out", "terminating_element": null, "segregated_element": null, "method": "Periodic cells of alternating semiconductor and contact, each with two interfaces and its own orientation of the contact, which takes the strain. The learned potential PET-MAD chose each cell's endings and arrangement. Our DFT code then relaxed all but the semiconductor's middle in r²SCAN (PAW, 480 eV). A barrier joins r²SCAN's Fermi level to the bulk's HSE06 band edges through the electrostatic potential in that middle, with spin–orbit coupling in the valence edge. It and the interface energy are means of the cell's two interfaces. The interface energy is against the bulk semiconductor and the strained contact, whose strain energy is the learned potential's, at the chemical potentials given, which are in the middle of any range that is left free, and against the pure element for any added atoms. That with no reservoir has each cell at the potentials that favour it least, of those that the two crystals allow. A relaxation has settled once its forces are under 0.12 eV/Å and the next step promises under 0.03 eV, or once they are under 0.35 eV/Å and two steps have gained under 0.03 eV.", "check_against_measurements": {"summary": "This method failed its comparison with measurements on such contacts. Against published barriers of 12 compound contacts on Si and Ge, half of them sputtered nitrides and most with one reading, it was 0.30 eV off (root mean square). The difference between two contacts was 0.36 eV off, which is worse than the 0.26 eV of predicting none, and had the right sign in only 7 of 18 pairs that differ by 0.2 eV or more. Three of the nitrides, including the worst miss, had an amorphous layer at the interface, which the calculation lacks, but it fails without them too. SiGe and interface energies are unchecked. So these values are this method's, and aren't known to be a real contact's.", "properties": {}}, "known_limit": "In the comparison with measurements, six of the seven contacts on Ge whose electron barriers were calculated under 0.35 eV measure 0.49 to 0.60 eV. So a low calculated electron barrier on Ge, or a high one for holes, is probably not a real contact's.", "notes": ["every interface is clean and at 0 K; the search lets the outer 3 to 4 Å of each crystal mix, which for a reactive metal can take up most or all of the contact, as that may be only 11 Å thick", "the search is short and can miss the lowest arrangement, and the barriers have no image lowering or band bending", "the k-mesh is shifted to leave out the zone's centre, so states at a band's very edge aren't sampled; a negative barrier means that the Fermi level lies in the band, and its size is rough", "VASP supplied the band edges' small steps from the k-mesh to the true extrema, and the spin–orbit shift"], "caution": "Some of these results are doubtful; see the notes after them.", "electron_barrier_eV": 0.31, "hole_barrier_eV": 0.35, "hse06_band_gap_eV": 0.65, "interface_energy_J_per_m2": 0.4, "interface_energy_with_no_reservoir_J_per_m2": 0.65, "values_are": "means over the cells", "cells_without_a_result": 0, "barrier_standard_error_eV": 0.08, "barrier_standard_error_is": "from the 0.14 eV by which such a contact's cells usually scatter", "chemical_potentials_against_the_elements_eV": {"Ge": 0.0, "Sc": -0.49, "Ag": -0.12}, "cells": [{"contact_face": "(110)", "contact_strains_percent": [5.8, -3.8], "area_angstrom2": 96.6, "formula": "Ag60Ge106Sc24", "electron_barrier_eV": 0.32, "hole_barrier_eV": 0.33, "interface_energy_J_per_m2": 0.05, "rough_electron_barriers_at_the_semiconductors_upper_and_lower_faces_from_the_field_in_its_middle_eV": [0.23, 0.42], "k_mesh": [4, 2, 1], "largest_force_eV_per_angstrom": 0.069, "relaxation_settled": true, "thickest_mixed_layer_angstrom": 2.0, "contact_atoms": 84, "contact_atoms_over_3.6_angstrom_from_the_semiconductors": 46, "structure_from_the_learned_potential": {"lattice_angstrom": [[8.027, 0.0, 0.0], [0.0, 12.04, 0.0], [-3.472, -2.446, 40.849]], "species": ["Ag", "Ag", "Ag", "Ag", "Ag", "Ag", "Ag", "Ag", "Ag", "Ag", "Ag", "Ag", "Ag", "Ag", "Ag", "Sc", "Ge", "Sc", "Sc", "Sc", "Ge", "Ge", "Ge", "Ge", "Sc", "Sc", "Sc", "Ge", "Ge", "Ge", "Ge", "Ge", "Ge", "Ge", "Ge", "Ge", "Ge", "Ge", "Ge", "Ge", "Ge", "Ge", "Ge", "Ge", "Ge", "Ge", "Ge", "Ge", "Ge", "Ge", "Ge", "Ge", "Ge", "Ge", "Ge", "Ge", "Ge", "Ge", "Ge", "Ge", "Ge", "Ge", "Ge", "Ge", "Ge", "Ge", "Ge", "Ge", "Ge", "Ge", "Ge", "Ge", "Ge", "Ge", "Ge", "Ge", "Ge", "Ge", "Ge", "Ge", "Ge", "Ge", "Ge", "Ge", "Ge", "Ge", "Ge", "Ge", "Ge", "Ge", "Ge", "Ge", "Ge", "Ge", "Ge", "Ge", "Ge", "Ge", "Ge", "Ge", "Ge", "Ge", "Ge", "Ge", "Ge", "Ge", "Ge", "Ge", "Ge", "Ge", "Ge", "Ge", "Ge", "Ge", "Ge", "Ge", "Ge", "Ge", "Ge", "Ge", "Ge", "Ge", "Ge", "Sc", "Sc", "Sc", "Ge", "Sc", "Ge", "Sc", "Ge", "Ge", "Ge", "Sc", "Ag", "Sc", "Ag", "Ag", "Ag", "Ag", "Ag", "Ag", "Ag", "Ag", "Ag", "Ag", "Ag", "Ag", "Ag", "Ag", "Ag", "Ag", "Ag", "Ag", "Ag", "Sc", "Sc", "Sc", "Sc", "Sc", "Ag", "Ag", "Ag", "Ag", "Ag", "Ag", "Ag", "Ag", "Ag", "Ag", "Ag", "Ag", "Ag", "Ag", "Ag", "Ag", "Ag", "Ag", "Ag", "Ag", "Sc", "Sc", "Sc", "Sc", "Sc", "Ag", "Ag", "Ag", "Ag", "Ag"], "cartesian_positions_angstrom": [[6.462, 3.333, -15.608], [0.14, 8.213, -15.567], [1.7, 0.954, -15.517], [5.098, 10.526, -15.451], [3.66, 5.714, -15.237], [1.109, 3.635, -14.684], [4.714, 1.125, -14.595], [7.93, 10.792, -14.651], [3.161, 8.429, -14.537], [6.516, 5.88, -14.36], [1.27, 6.424, -13.907], [2.889, 11.126, -13.774], [7.457, 1.564, -13.683], [6.15, 8.559, -13.601], [4.868, 3.838, -13.391], [2.44, 1.942, -12.804], [2.42, 4.616, -12.574], [6.057, 11.171, -12.458], [1.006, 9.08, -12.274], [4.213, 6.657, -12.265], [0.794, 11.857, -12.303], [3.972, 9.365, -12.038], [5.134, 1.692, -11.888], [7.863, 6.594, -11.627], [7.695, 3.825, -11.797], [3.215, 11.755, -10.813], [3.948, 3.867, -10.447], [2.028, 6.157, -10.225], [6.83, 9.886, -10.098], [1.537, 2.045, -10.13], [5.869, 6.004, -10.114], [6.66, 1.962, -9.893], [1.388, 9.966, -9.715], [6.155, 11.904, -8.658], [1.91, 4.091, -8.618], [6.091, 7.998, -8.631], [6.078, 4.027, -8.547], [1.991, 7.97, -8.464], [1.809, 0.077, -8.462], [4.025, 0.01, -7.256], [4.068, 8.067, -7.176], [3.979, 4.037, -7.154], [-0.014, 7.943, -7.08], [0.005, 4.062, -7.068], [7.937, 12.024, -6.971], [4.022, 1.998, -5.741], [4.027, 6.064, -5.717], [4.02, 10.064, -5.729], [-0.009, 2.033, -5.654], [-0.006, 6.022, -5.626], [-0.002, 9.966, -5.657], [6.02, 10.033, -4.257], [6.02, 2.007, -4.257], [6.02, 6.02, -4.257], [2.007, 10.033, -4.257], [2.007, 2.007, -4.257], [2.007, 6.02, -4.257], [6.02, 12.04, -2.838], [6.02, 4.013, -2.838], [6.02, 8.027, -2.838], [2.007, 12.04, -2.838], [2.007, 4.013, -2.838], [2.007, 8.027, -2.838], [0.0, 8.027, -1.419], [0.0, 0.0, -1.419], [0.0, 4.013, -1.419], [4.013, 8.027, -1.419], [4.013, 0.0, -1.419], [4.013, 4.013, -1.419], [0.0, 10.033, 0.0], [0.0, 2.007, 0.0], [0.0, 6.02, 0.0], [4.013, 10.033, 0.0], [4.013, 2.007, 0.0], [4.013, 6.02, 0.0], [2.007, 6.02, 1.419], [2.007, 10.033, 1.419], [2.007, 2.007, 1.419], [6.02, 6.02, 1.419], [6.02, 10.033, 1.419], [6.02, 2.007, 1.419], [2.007, 8.027, 2.838], [2.007, 12.04, 2.838], [2.007, 4.013, 2.838], [6.02, 8.027, 2.838], [6.02, 12.04, 2.838], [6.02, 4.013, 2.838], [4.013, 4.013, 4.257], [4.013, 8.027, 4.257], [4.013, 0.0, 4.257], [8.027, 4.013, 4.257], [8.027, 8.027, 4.257], [8.027, 0.0, 4.257], [4.03, 6.01, 5.665], [4.058, 10.042, 5.672], [4.009, 2.005, 5.692], [7.998, 6.017, 5.679], [8.007, 10.047, 5.702], [7.975, 1.997, 5.695], [2.011, 5.99, 7.033], [2.044, 10.093, 7.036], [1.976, 2.0, 7.065], [6.0, 5.966, 7.152], [6.014, 10.055, 7.197], [5.982, 1.981, 7.195], [2.134, 8.05, 8.337], [1.922, 4.0, 8.458], [2.091, 0.024, 8.508], [6.07, 7.986, 8.575], [5.918, 3.986, 8.655], [6.001, 12.042, 8.723], [0.216, 8.046, 9.809], [3.998, 8.065, 9.944], [0.153, 11.978, 9.974], [7.997, 3.995, 9.984], [3.815, 3.957, 10.011], [3.927, 0.117, 10.192], [3.303, 6.04, 11.218], [0.721, 6.064, 11.264], [0.582, 2.072, 11.38], [3.463, 10.035, 11.419], [0.79, 9.847, 11.482], [3.238, 2.152, 11.624], [6.516, 7.881, 11.982], [7.215, 11.844, 12.502], [7.191, 4.608, 13.176], [4.827, 5.89, 13.198], [3.126, 8.033, 13.353], [5.336, 9.936, 13.405], [4.268, 0.431, 13.732], [0.464, 6.955, 13.778], [1.667, 11.65, 13.772], [6.471, 2.078, 13.826], [1.448, 2.269, 13.945], [4.179, 3.419, 14.078], [0.106, 9.552, 14.363], [1.701, 5.033, 14.945], [6.056, 7.632, 14.952], [3.129, 10.058, 15.268], [7.7, 0.348, 15.424], [4.465, 5.547, 15.92], [1.559, 7.826, 16.103], [7.634, 3.185, 16.027], [5.852, 10.391, 16.044], [2.624, 0.669, 16.159], [5.366, 1.137, 16.678], [7.432, 5.844, 16.742], [2.738, 3.32, 16.8], [4.237, 8.169, 17.031], [0.919, 10.521, 17.052], [7.109, 8.452, 17.741], [0.563, 1.278, 17.955], [2.395, 5.95, 17.902], [3.812, 10.858, 17.986], [5.487, 3.674, 17.862], [2.005, 8.68, 18.849], [3.49, 1.498, 18.863], [5.294, 6.28, 18.807], [6.688, 11.177, 18.719], [0.405, 3.958, 18.732], [1.578, 11.392, 19.752], [3.302, 4.146, 19.763], [4.924, 8.947, 19.781], [6.403, 1.774, 19.707], [8.131, 6.605, 19.672], [7.772, 9.248, 20.643], [1.273, 2.049, 20.687], [3.033, 6.826, 20.667], [4.555, 11.624, 20.689], [6.287, 4.397, 20.729], [2.676, 9.516, 21.587], [4.284, 2.269, 21.593], [6.023, 7.047, 21.634], [7.462, 11.906, 21.587], [1.105, 4.719, 21.587], [0.848, 7.347, 22.562], [2.327, 12.179, 22.511], [4.054, 4.963, 22.494], [5.636, 9.733, 22.542], [7.226, 2.488, 22.634], [3.738, 7.621, 23.403], [5.255, 0.367, 23.432], [6.999, 5.123, 23.599], [0.482, 10.018, 23.511], [2.075, 2.817, 23.47], [3.388, 10.267, 24.356], [4.943, 3.086, 24.301], [6.662, 7.846, 24.39], [8.124, 0.65, 24.544], [1.877, 5.429, 24.454]]}, "structure_relaxed_in_r2scan": {"lattice_angstrom": [[8.027, 0.0, 0.0], [0.0, 12.04, 0.0], [-3.422, -2.472, 40.871]], "species": ["Ag", "Ag", "Ag", "Ag", "Ag", "Ag", "Ag", "Ag", "Ag", "Ag", "Ag", "Ag", "Ag", "Ag", "Ag", "Sc", "Ge", "Sc", "Sc", "Sc", "Ge", "Ge", "Ge", "Ge", "Sc", "Sc", "Sc", "Ge", "Ge", "Ge", "Ge", "Ge", "Ge", "Ge", "Ge", "Ge", "Ge", "Ge", "Ge", "Ge", "Ge", "Ge", "Ge", "Ge", "Ge", "Ge", "Ge", "Ge", "Ge", "Ge", "Ge", "Ge", "Ge", "Ge", "Ge", "Ge", "Ge", "Ge", "Ge", "Ge", "Ge", "Ge", "Ge", "Ge", "Ge", "Ge", "Ge", "Ge", "Ge", "Ge", "Ge", "Ge", "Ge", "Ge", "Ge", "Ge", "Ge", "Ge", "Ge", "Ge", "Ge", "Ge", "Ge", "Ge", "Ge", "Ge", "Ge", "Ge", "Ge", "Ge", "Ge", "Ge", "Ge", "Ge", "Ge", "Ge", "Ge", "Ge", "Ge", "Ge", "Ge", "Ge", "Ge", "Ge", "Ge", "Ge", "Ge", "Ge", "Ge", "Ge", "Ge", "Ge", "Ge", "Ge", "Ge", "Ge", "Ge", "Ge", "Ge", "Ge", "Ge", "Ge", "Ge", "Sc", "Sc", "Sc", "Ge", "Sc", "Ge", "Sc", "Ge", "Ge", "Ge", "Sc", "Ag", "Sc", "Ag", "Ag", "Ag", "Ag", "Ag", "Ag", "Ag", "Ag", "Ag", "Ag", "Ag", "Ag", "Ag", "Ag", "Ag", "Ag", "Ag", "Ag", "Ag", "Sc", "Sc", "Sc", "Sc", "Sc", "Ag", "Ag", "Ag", "Ag", "Ag", "Ag", "Ag", "Ag", "Ag", "Ag", "Ag", "Ag", "Ag", "Ag", "Ag", "Ag", "Ag", "Ag", "Ag", "Ag", "Sc", "Sc", "Sc", "Sc", "Sc", "Ag", "Ag", "Ag", "Ag", "Ag"], "cartesian_positions_angstrom": [[6.469, 3.357, -15.588], [0.095, 8.226, -15.589], [1.698, 0.964, -15.556], [5.06, 10.577, -15.515], [3.516, 5.741, -15.292], [1.114, 3.658, -14.703], [4.675, 1.176, -14.639], [7.921, 10.781, -14.676], [3.069, 8.442, -14.576], [6.386, 5.938, -14.492], [1.145, 6.453, -13.886], [2.897, 11.144, -13.793], [7.441, 1.48, -13.785], [6.047, 8.598, -13.693], [4.804, 3.889, -13.396], [2.345, 1.969, -12.82], [2.228, 4.644, -12.48], [6.063, 11.18, -12.471], [0.99, 9.096, -12.311], [4.122, 6.643, -12.323], [0.767, 11.858, -12.313], [3.957, 9.354, -12.059], [5.059, 1.688, -11.924], [8.221, 6.423, -11.417], [7.601, 3.603, -11.882], [3.186, 11.762, -10.862], [3.98, 3.821, -10.453], [2.27, 6.166, -9.997], [6.847, 9.916, -10.079], [1.577, 2.083, -10.17], [5.939, 5.992, -10.204], [6.545, 1.96, -9.901], [1.36, 9.965, -9.712], [6.119, 11.911, -8.641], [1.942, 4.067, -8.561], [6.12, 7.988, -8.662], [6.063, 4.052, -8.55], [2.066, 8.03, -8.392], [1.81, 0.085, -8.472], [4.01, -0.013, -7.227], [4.137, 8.071, -7.136], [3.988, 4.025, -7.125], [0.004, 7.944, -7.092], [0.0, 4.046, -7.072], [7.929, 12.029, -6.984], [4.025, 1.987, -5.732], [4.029, 6.056, -5.709], [4.027, 10.058, -5.706], [-0.009, 2.025, -5.655], [-0.002, 6.019, -5.63], [-0.005, 9.968, -5.667], [6.02, 10.033, -4.257], [6.02, 2.007, -4.257], [6.02, 6.02, -4.257], [2.007, 10.033, -4.257], [2.007, 2.007, -4.257], [2.007, 6.02, -4.257], [6.02, 12.04, -2.838], [6.02, 4.013, -2.838], [6.02, 8.027, -2.838], [2.007, 12.04, -2.838], [2.007, 4.013, -2.838], [2.007, 8.027, -2.838], [0.0, 8.027, -1.419], [0.0, 0.0, -1.419], [0.0, 4.013, -1.419], [4.013, 8.027, -1.419], [4.013, 0.0, -1.419], [4.013, 4.013, -1.419], [0.0, 10.033, 0.0], [0.0, 2.007, 0.0], [0.0, 6.02, 0.0], [4.013, 10.033, 0.0], [4.013, 2.007, 0.0], [4.013, 6.02, 0.0], [2.007, 6.02, 1.419], [2.007, 10.033, 1.419], [2.007, 2.007, 1.419], [6.02, 6.02, 1.419], [6.02, 10.033, 1.419], [6.02, 2.007, 1.419], [2.007, 8.027, 2.838], [2.007, 12.04, 2.838], [2.007, 4.013, 2.838], [6.02, 8.027, 2.838], [6.02, 12.04, 2.838], [6.02, 4.013, 2.838], [4.013, 4.013, 4.257], [4.013, 8.027, 4.257], [4.013, 0.0, 4.257], [8.027, 4.013, 4.257], [8.027, 8.027, 4.257], [8.027, 0.0, 4.257], [4.037, 6.012, 5.66], [4.055, 10.044, 5.672], [4.001, 2.014, 5.688], [8.0, 6.017, 5.682], [8.005, 10.047, 5.694], [7.971, 2.001, 5.696], [2.021, 6.005, 7.026], [2.034, 10.101, 7.033], [1.97, 2.01, 7.071], [6.001, 5.991, 7.15], [6.016, 10.081, 7.186], [5.972, 2.007, 7.181], [2.146, 8.057, 8.334], [1.99, 4.024, 8.454], [2.046, 0.029, 8.512], [6.04, 8.017, 8.556], [5.954, 4.015, 8.646], [5.942, 12.075, 8.693], [0.194, 8.058, 9.749], [3.981, 8.133, 9.981], [0.072, 12.051, 9.942], [8.066, 4.028, 9.973], [3.868, 3.955, 10.023], [3.881, 0.073, 10.185], [3.395, 6.044, 11.225], [0.813, 6.122, 11.24], [0.658, 2.098, 11.37], [3.216, 10.062, 11.469], [0.643, 9.913, 11.369], [3.229, 2.122, 11.597], [6.529, 7.887, 11.984], [7.228, 11.926, 12.57], [7.25, 4.387, 12.987], [4.934, 5.844, 13.229], [3.295, 8.046, 13.334], [5.463, 9.902, 13.424], [4.26, 0.332, 13.683], [0.464, 6.895, 13.678], [1.675, 11.65, 13.737], [6.369, 2.043, 13.994], [1.466, 2.258, 13.999], [4.16, 3.412, 14.178], [0.181, 9.51, 14.315], [1.699, 5.02, 14.878], [6.148, 7.584, 15.023], [3.126, 10.072, 15.285], [7.75, 0.328, 15.457], [4.428, 5.551, 15.952], [1.598, 7.766, 16.038], [7.642, 3.19, 16.044], [5.888, 10.347, 16.053], [2.661, 0.673, 16.157], [5.398, 1.078, 16.694], [7.442, 5.806, 16.822], [2.613, 3.323, 16.826], [4.242, 8.164, 17.014], [0.936, 10.503, 17.054], [7.148, 8.425, 17.746], [0.596, 1.252, 17.976], [2.375, 5.937, 17.91], [3.822, 10.853, 17.975], [5.479, 3.648, 17.849], [2.009, 8.647, 18.826], [3.487, 1.492, 18.859], [5.268, 6.267, 18.795], [6.694, 11.17, 18.735], [0.388, 3.914, 18.787], [1.599, 11.371, 19.768], [3.3, 4.142, 19.766], [4.912, 8.955, 19.772], [6.391, 1.767, 19.717], [8.126, 6.579, 19.712], [7.781, 9.233, 20.631], [1.307, 2.014, 20.72], [3.029, 6.81, 20.676], [4.549, 11.621, 20.696], [6.248, 4.385, 20.73], [2.685, 9.502, 21.588], [4.273, 2.266, 21.602], [6.004, 7.052, 21.604], [7.474, 11.905, 21.577], [1.108, 4.691, 21.596], [0.862, 7.341, 22.545], [2.348, 12.158, 22.546], [4.039, 4.943, 22.508], [5.664, 9.729, 22.525], [7.24, 2.489, 22.611], [3.774, 7.619, 23.405], [5.274, 0.373, 23.432], [6.972, 5.141, 23.563], [0.5, 10.019, 23.488], [2.09, 2.813, 23.503], [3.424, 10.256, 24.356], [4.96, 3.077, 24.319], [6.676, 7.846, 24.368], [8.139, 0.659, 24.54], [1.831, 5.442, 24.441]]}}, {"contact_face": "(001)", "contact_strains_percent": [-3.9, -3.9], "area_angstrom2": 80.5, "formula": "Ag56Ge80Sc18", "electron_barrier_eV": 0.27, "hole_barrier_eV": 0.38, "interface_energy_J_per_m2": 0.58, "k_mesh": [4, 4, 1], "largest_force_eV_per_angstrom": 0.065, "relaxation_settled": true, "thickest_mixed_layer_angstrom": 0.2, "contact_atoms": 74, "contact_atoms_over_3.6_angstrom_from_the_semiconductors": 50, "structure_from_the_learned_potential": {"lattice_angstrom": [[-8.027, -4.013, 0.0], [4.013, -8.027, 0.0], [1.99, 3.864, 38.907]], "species": ["Sc", "Ag", "Ag", "Sc", "Ag", "Ag", "Ag", "Ag", "Ag", "Ag", "Ag", "Ag", "Ag", "Ag", "Ag", "Sc", "Ag", "Ag", "Sc", "Ag", "Ge", "Ge", "Ge", "Ge", "Ge", "Sc", "Sc", "Ge", "Ge", "Ge", "Ge", "Ge", "Ge", "Ge", "Ge", "Ge", "Ge", "Ge", "Ge", "Ge", "Ge", "Ge", "Ge", "Ge", "Ge", "Ge", "Ge", "Ge", "Ge", "Ge", "Ge", "Ge", "Ge", "Ge", "Ge", "Ge", "Ge", "Ge", "Ge", "Ge", "Ge", "Ge", "Ge", "Ge", "Ge", "Ge", "Ge", "Ge", "Ge", "Ge", "Ge", "Ge", "Ge", "Ge", "Ge", "Ge", "Ge", "Ge", "Ge", "Ge", "Ge", "Ge", "Ge", "Ge", "Ge", "Ge", "Ge", "Ge", "Ge", "Ge", "Ge", "Ge", "Ge", "Ge", "Ge", "Ge", "Ge", "Sc", "Sc", "Ge", "Ge", "Ge", "Ge", "Ge", "Ag", "Ag", "Ag", "Sc", "Sc", "Ag", "Ag", "Ag", "Ag", "Ag", "Ag", "Ag", "Ag", "Ag", "Sc", "Ag", "Ag", "Ag", "Ag", "Sc", "Ag", "Ag", "Sc", "Sc", "Ag", "Ag", "Ag", "Ag", "Ag", "Ag", "Ag", "Ag", "Sc", "Sc", "Ag", "Ag", "Ag", "Ag", "Ag", "Ag", "Ag", "Ag", "Sc", "Sc", "Ag", "Ag", "Ag", "Ag", "Ag", "Ag"], "cartesian_positions_angstrom": [[-5.976, -3.984, -15.899], [-4.011, -9.996, -15.876], [-3.936, -5.985, -15.852], [0.02, -5.982, -15.814], [-0.008, -1.979, -15.814], [0.073, -9.969, -15.814], [-1.946, -8.013, -15.818], [-5.991, -7.964, -15.803], [2.033, -8.009, -15.762], [-1.992, -3.934, -15.745], [-1.928, -10.04, -13.818], [-6.018, -5.982, -13.782], [1.995, -6.028, -13.735], [-1.967, -5.924, -13.69], [-3.999, -11.96, -13.655], [-3.904, -8.004, -13.676], [0.016, -3.976, -13.564], [-3.969, -4.032, -13.587], [-2.014, -1.932, -13.48], [-0.083, -7.96, -13.428], [-0.027, -6.036, -11.64], [-3.988, -9.953, -11.656], [-4.07, -6.059, -11.632], [-0.021, -9.938, -11.602], [0.042, -1.977, -11.578], [-6.042, -3.938, -11.584], [1.988, -4.074, -11.48], [-2.039, -6.002, -10.148], [-2.006, -2.034, -10.116], [2.041, -6.211, -9.989], [-2.002, -9.845, -9.982], [-5.999, -5.995, -9.789], [-1.998, -4.033, -8.665], [-1.996, -7.886, -8.549], [2.013, -8.145, -8.549], [1.999, -4.118, -8.469], [-6.001, -3.894, -8.47], [-3.944, -4.005, -7.133], [-0.057, -4.017, -7.13], [0.008, -8.022, -7.118], [-3.987, -8.015, -7.098], [3.998, -8.027, -7.098], [-0.001, -6.014, -5.686], [0.001, -2.016, -5.684], [-4.013, -10.028, -5.676], [-4.012, -6.003, -5.683], [-4.011, -2.006, -5.688], [-2.007, -2.007, -4.257], [2.007, -6.02, -4.257], [-6.02, -6.02, -4.257], [-2.007, -10.033, -4.257], [-2.007, -6.02, -4.257], [2.007, -8.027, -2.838], [2.007, -4.013, -2.838], [-6.02, -4.013, -2.838], [-2.007, -8.027, -2.838], [-2.007, -4.013, -2.838], [0.0, -4.013, -1.419], [0.0, 0.0, -1.419], [-4.013, -8.027, -1.419], [-4.013, -4.013, -1.419], [0.0, -8.027, -1.419], [0.0, -2.007, 0.0], [-4.013, -10.033, 0.0], [-4.013, -6.02, 0.0], [-4.013, -2.007, 0.0], [0.0, -6.02, 0.0], [2.007, -6.02, 1.419], [-6.02, -6.02, 1.419], [-2.007, -10.033, 1.419], [-2.007, -6.02, 1.419], [-2.007, -2.007, 1.419], [2.007, -4.013, 2.838], [-6.02, -4.013, 2.838], [-2.007, -8.027, 2.838], [-2.007, -4.013, 2.838], [2.007, -8.027, 2.838], [4.013, -8.027, 4.257], [-4.013, -8.027, 4.257], [-4.013, -4.013, 4.257], [0.0, -8.027, 4.257], [0.0, -4.013, 4.257], [-3.975, -10.029, 5.682], [-4.029, -6.027, 5.7], [-4.013, -2.003, 5.691], [-0.052, -6.024, 5.667], [0.01, -2.004, 5.699], [1.988, -6.003, 7.015], [-2.003, -1.999, 7.106], [-2.032, -6.149, 7.126], [-1.985, -9.926, 7.148], [-6.025, -6.013, 7.154], [-2.011, -4.166, 8.513], [2.01, -7.876, 8.528], [-6.003, -3.869, 8.577], [1.996, -4.144, 8.58], [-2.073, -8.026, 8.729], [-1.938, -1.985, 10.037], [-6.079, -6.009, 10.163], [-0.035, -8.12, 10.174], [-0.023, -4.13, 10.197], [-3.98, -4.054, 10.202], [-4.012, -11.96, 10.206], [-4.076, -8.202, 10.22], [0.163, -6.163, 11.941], [-4.063, -2.081, 12.098], [-4.034, -6.203, 12.186], [-3.965, -10.098, 12.19], [-1.983, -4.267, 12.246], [-1.929, -8.016, 12.289], [0.01, -2.094, 12.311], [2.047, -8.153, 12.358], [1.971, -4.102, 12.389], [-5.976, -4.136, 12.416], [-1.981, -2.149, 14.381], [2.027, -6.11, 14.386], [-1.964, -10.14, 14.389], [-2.027, -6.135, 14.425], [0.023, -8.117, 14.4], [-3.975, -4.107, 14.437], [-0.013, -4.185, 14.443], [-3.962, -8.154, 14.45], [0.007, -0.089, 14.479], [-5.993, -6.144, 14.506], [2.013, -8.154, 16.577], [-3.992, -6.16, 16.618], [-1.988, -4.131, 16.604], [-3.994, -10.141, 16.598], [-5.971, -4.114, 16.598], [0.028, -6.146, 16.594], [-3.999, -2.107, 16.582], [1.992, -4.136, 16.6], [0.01, -2.097, 16.601], [-1.974, -8.131, 16.593], [-1.992, -10.162, 18.752], [0.014, -4.143, 18.759], [-6.004, -6.131, 18.754], [0.022, -8.145, 18.76], [-1.971, -2.123, 18.757], [-3.983, -8.144, 18.757], [0.004, -0.106, 18.749], [-2.004, -6.129, 18.764], [-3.991, -4.107, 18.761], [2.029, -6.12, 18.754], [2.038, -8.163, 20.911], [-4.012, -6.146, 20.928], [-1.984, -4.123, 20.913], [-3.996, -10.15, 20.91], [-5.995, -4.128, 20.929], [0.051, -6.132, 20.91], [-4.028, -2.124, 20.917], [2.017, -4.118, 20.92], [0.033, -2.096, 20.929], [-2.002, -8.122, 20.909]]}, "structure_relaxed_in_r2scan": {"lattice_angstrom": [[-8.027, -4.013, 0.0], [4.013, -8.027, 0.0], [1.99, 3.866, 38.9]], "species": ["Sc", "Ag", "Ag", "Sc", "Ag", "Ag", "Ag", "Ag", "Ag", "Ag", "Ag", "Ag", "Ag", "Ag", "Ag", "Sc", "Ag", "Ag", "Sc", "Ag", "Ge", "Ge", "Ge", "Ge", "Ge", "Sc", "Sc", "Ge", "Ge", "Ge", "Ge", "Ge", "Ge", "Ge", "Ge", "Ge", "Ge", "Ge", "Ge", "Ge", "Ge", "Ge", "Ge", "Ge", "Ge", "Ge", "Ge", "Ge", "Ge", "Ge", "Ge", "Ge", "Ge", "Ge", "Ge", "Ge", "Ge", "Ge", "Ge", "Ge", "Ge", "Ge", "Ge", "Ge", "Ge", "Ge", "Ge", "Ge", "Ge", "Ge", "Ge", "Ge", "Ge", "Ge", "Ge", "Ge", "Ge", "Ge", "Ge", "Ge", "Ge", "Ge", "Ge", "Ge", "Ge", "Ge", "Ge", "Ge", "Ge", "Ge", "Ge", "Ge", "Ge", "Ge", "Ge", "Ge", "Ge", "Sc", "Sc", "Ge", "Ge", "Ge", "Ge", "Ge", "Ag", "Ag", "Ag", "Sc", "Sc", "Ag", "Ag", "Ag", "Ag", "Ag", "Ag", "Ag", "Ag", "Ag", "Sc", "Ag", "Ag", "Ag", "Ag", "Sc", "Ag", "Ag", "Sc", "Sc", "Ag", "Ag", "Ag", "Ag", "Ag", "Ag", "Ag", "Ag", "Sc", "Sc", "Ag", "Ag", "Ag", "Ag", "Ag", "Ag", "Ag", "Ag", "Sc", "Sc", "Ag", "Ag", "Ag", "Ag", "Ag", "Ag"], "cartesian_positions_angstrom": [[-5.974, -3.983, -15.928], [-4.016, -10.004, -15.884], [-3.927, -5.991, -15.856], [0.022, -5.985, -15.788], [-0.016, -1.99, -15.8], [0.077, -9.972, -15.785], [-1.95, -8.028, -15.81], [-5.981, -7.961, -15.788], [2.042, -8.019, -15.733], [-2.003, -3.936, -15.72], [-1.934, -10.062, -13.791], [-6.003, -5.972, -13.78], [2.008, -6.018, -13.728], [-1.955, -5.93, -13.671], [-3.998, -11.983, -13.623], [-3.899, -8.012, -13.667], [0.023, -3.961, -13.559], [-3.957, -4.027, -13.528], [-2.007, -1.94, -13.466], [-0.06, -7.969, -13.451], [-0.046, -6.028, -11.652], [-3.996, -9.981, -11.673], [-4.032, -6.052, -11.629], [-0.007, -9.904, -11.578], [0.028, -2.015, -11.532], [-6.044, -3.961, -11.554], [2.009, -4.067, -11.466], [-2.029, -6.0, -10.123], [-2.013, -2.045, -10.084], [2.034, -6.215, -9.994], [-2.003, -9.843, -9.987], [-6.012, -6.001, -9.759], [-1.999, -4.036, -8.631], [-1.997, -7.895, -8.533], [2.005, -8.143, -8.536], [1.99, -4.128, -8.46], [-6.009, -3.891, -8.457], [-3.953, -4.01, -7.118], [-0.052, -4.016, -7.115], [0.004, -8.029, -7.108], [-3.996, -8.019, -7.095], [3.994, -8.028, -7.09], [-0.0, -6.02, -5.682], [0.002, -2.016, -5.679], [-4.016, -10.03, -5.676], [-4.014, -6.008, -5.68], [-4.013, -2.009, -5.683], [-2.007, -2.007, -4.257], [2.007, -6.02, -4.257], [-6.02, -6.02, -4.257], [-2.007, -10.033, -4.257], [-2.007, -6.02, -4.257], [2.007, -8.027, -2.838], [2.007, -4.013, -2.838], [-6.02, -4.013, -2.838], [-2.007, -8.027, -2.838], [-2.007, -4.013, -2.838], [0.0, -4.013, -1.419], [0.0, 0.0, -1.419], [-4.013, -8.027, -1.419], [-4.013, -4.013, -1.419], [0.0, -8.027, -1.419], [0.0, -2.007, 0.0], [-4.013, -10.033, 0.0], [-4.013, -6.02, 0.0], [-4.013, -2.007, 0.0], [0.0, -6.02, 0.0], [2.007, -6.02, 1.419], [-6.02, -6.02, 1.419], [-2.007, -10.033, 1.419], [-2.007, -6.02, 1.419], [-2.007, -2.007, 1.419], [2.007, -4.013, 2.838], [-6.02, -4.013, 2.838], [-2.007, -8.027, 2.838], [-2.007, -4.013, 2.838], [2.007, -8.027, 2.838], [4.013, -8.027, 4.257], [-4.013, -8.027, 4.257], [-4.013, -4.013, 4.257], [0.0, -8.027, 4.257], [0.0, -4.013, 4.257], [-3.98, -10.03, 5.681], [-4.029, -6.027, 5.691], [-4.025, -2.001, 5.682], [-0.051, -6.022, 5.655], [0.008, -2.003, 5.692], [1.98, -5.998, 7.016], [-2.014, -1.977, 7.059], [-2.027, -6.121, 7.103], [-1.992, -9.922, 7.148], [-6.023, -6.004, 7.142], [-2.018, -4.112, 8.451], [1.984, -7.899, 8.502], [-5.979, -3.877, 8.576], [1.969, -4.12, 8.583], [-2.064, -7.997, 8.718], [-1.944, -1.972, 10.026], [-6.1, -5.977, 10.188], [-0.075, -8.184, 10.21], [-0.058, -4.12, 10.18], [-3.925, -4.073, 10.199], [-4.028, -11.938, 10.188], [-4.073, -8.243, 10.195], [0.19, -6.175, 11.946], [-4.048, -2.13, 12.144], [-4.012, -6.192, 12.145], [-3.957, -10.105, 12.203], [-1.931, -4.286, 12.269], [-1.914, -8.023, 12.286], [0.029, -2.119, 12.34], [2.07, -8.179, 12.347], [1.99, -4.09, 12.381], [-5.985, -4.151, 12.423], [-1.968, -2.171, 14.377], [2.047, -6.11, 14.37], [-1.964, -10.143, 14.392], [-2.035, -6.148, 14.43], [0.039, -8.116, 14.388], [-3.969, -4.115, 14.431], [-0.008, -4.211, 14.45], [-3.954, -8.16, 14.459], [0.007, -0.092, 14.497], [-5.992, -6.155, 14.538], [2.009, -8.163, 16.569], [-3.995, -6.166, 16.632], [-1.985, -4.135, 16.629], [-3.993, -10.142, 16.598], [-5.966, -4.127, 16.607], [0.039, -6.156, 16.594], [-3.997, -2.108, 16.569], [1.995, -4.139, 16.615], [0.016, -2.106, 16.612], [-1.962, -8.133, 16.59], [-1.997, -10.166, 18.749], [0.011, -4.145, 18.77], [-6.007, -6.131, 18.759], [0.025, -8.156, 18.76], [-1.966, -2.133, 18.766], [-3.979, -8.153, 18.757], [0.003, -0.105, 18.751], [-2.001, -6.132, 18.768], [-3.984, -4.112, 18.765], [2.036, -6.125, 18.758], [2.038, -8.163, 20.909], [-4.019, -6.158, 20.937], [-1.989, -4.123, 20.92], [-3.993, -10.159, 20.9], [-5.988, -4.138, 20.94], [0.05, -6.143, 20.902], [-4.026, -2.122, 20.91], [2.019, -4.119, 20.932], [0.042, -2.096, 20.941], [-1.994, -8.133, 20.896]]}}, {"contact_face": "(001)", "contact_strains_percent": [-3.9, -3.9], "area_angstrom2": 80.5, "formula": "Ag55Ge80Sc18", "electron_barrier_eV": 0.32, "hole_barrier_eV": 0.33, "interface_energy_J_per_m2": 0.56, "k_mesh": [4, 4, 1], "largest_force_eV_per_angstrom": 0.071, "relaxation_settled": true, "thickest_mixed_layer_angstrom": 2.4, "contact_atoms": 73, "contact_atoms_over_3.6_angstrom_from_the_semiconductors": 42, "structure_from_the_learned_potential": {"lattice_angstrom": [[4.013, 8.027, 0.0], [-8.027, 4.013, 0.0], [2.012, 0.091, 38.715]], "species": ["Sc", "Ag", "Ag", "Ag", "Ag", "Ag", "Ag", "Ag", "Sc", "Ag", "Ag", "Ag", "Ag", "Ag", "Ag", "Ag", "Sc", "Ge", "Ag", "Sc", "Ge", "Ge", "Ge", "Ge", "Sc", "Sc", "Ge", "Ge", "Ge", "Ge", "Ge", "Ge", "Ge", "Ge", "Ge", "Ge", "Ge", "Ge", "Ge", "Ge", "Ge", "Ge", "Ge", "Ge", "Ge", "Ge", "Ge", "Ge", "Ge", "Ge", "Ge", "Ge", "Ge", "Ge", "Ge", "Ge", "Ge", "Ge", "Ge", "Ge", "Ge", "Ge", "Ge", "Ge", "Ge", "Ge", "Ge", "Ge", "Ge", "Ge", "Ge", "Ge", "Ge", "Ge", "Ge", "Ge", "Ge", "Ge", "Ge", "Ge", "Ge", "Ge", "Ge", "Ge", "Ge", "Ge", "Ge", "Ge", "Ge", "Ge", "Ge", "Ge", "Ge", "Ge", "Ge", "Ge", "Sc", "Sc", "Ag", "Ge", "Ge", "Ge", "Ge", "Sc", "Ge", "Sc", "Ag", "Ag", "Ag", "Ag", "Ag", "Ag", "Ag", "Ag", "Ag", "Ag", "Ag", "Sc", "Ag", "Ag", "Ag", "Ag", "Sc", "Sc", "Sc", "Ag", "Ag", "Ag", "Ag", "Ag", "Ag", "Ag", "Ag", "Sc", "Sc", "Ag", "Ag", "Ag", "Ag", "Ag", "Ag", "Ag", "Ag", "Sc", "Sc", "Ag", "Ag", "Ag", "Ag", "Ag", "Ag", "Ag", "Ag"], "cartesian_positions_angstrom": [[-3.243, 9.728, -15.818], [-1.653, 0.85, -15.777], [-3.728, 6.911, -15.73], [-0.406, 9.374, -15.716], [1.522, 3.297, -15.707], [-0.898, 6.56, -15.694], [-6.915, 4.547, -15.686], [1.916, 6.109, -15.712], [-1.31, 3.674, -15.628], [-4.153, 4.155, -15.624], [-4.947, 8.49, -13.662], [-2.079, 8.195, -13.637], [0.279, 4.942, -13.616], [-4.364, 11.208, -13.562], [-5.628, 2.894, -13.481], [-2.596, 5.487, -13.506], [0.84, 7.884, -13.533], [-0.455, 1.83, -13.432], [-2.89, 2.79, -13.384], [-5.688, 5.724, -13.27], [-0.111, 9.464, -11.449], [-3.895, 6.856, -11.492], [0.056, 6.414, -11.382], [-4.055, 9.531, -11.391], [-0.341, 3.528, -11.217], [0.087, 0.291, -10.953], [-6.028, 6.169, -10.229], [-2.089, 1.846, -10.036], [-2.002, 6.148, -10.012], [-2.01, 9.974, -9.984], [2.0, 6.015, -9.895], [-2.032, 3.997, -8.662], [-5.988, 4.105, -8.68], [1.97, 3.976, -8.531], [2.039, 8.012, -8.434], [-1.987, 8.042, -8.437], [-4.01, 4.04, -7.194], [-0.057, 4.0, -7.138], [-7.945, 4.029, -7.108], [-4.04, 8.017, -7.098], [0.018, 8.026, -7.042], [0.002, 10.071, -5.695], [-4.016, 6.013, -5.691], [-4.005, 10.031, -5.686], [0.001, 2.016, -5.679], [-0.003, 5.996, -5.673], [2.007, 6.02, -4.257], [-2.007, 2.007, -4.257], [-2.007, 6.02, -4.257], [-2.007, 10.033, -4.257], [-6.02, 6.02, -4.257], [2.007, 8.027, -2.838], [-2.007, 4.013, -2.838], [-2.007, 8.027, -2.838], [-6.02, 4.013, -2.838], [-6.02, 8.027, -2.838], [-4.013, 8.027, -1.419], [0.0, 0.0, -1.419], [0.0, 4.013, -1.419], [0.0, 8.027, -1.419], [-4.013, 4.013, -1.419], [-4.013, 10.033, 0.0], [0.0, 2.007, 0.0], [0.0, 6.02, 0.0], [0.0, 10.033, 0.0], [-4.013, 6.02, 0.0], [-2.007, 6.02, 1.419], [-2.007, 10.033, 1.419], [-6.02, 6.02, 1.419], [2.007, 6.02, 1.419], [-2.007, 2.007, 1.419], [-2.007, 8.027, 2.838], [-6.02, 4.013, 2.838], [-6.02, 8.027, 2.838], [2.007, 8.027, 2.838], [-2.007, 4.013, 2.838], [0.0, 4.013, 4.257], [0.0, 8.027, 4.257], [-4.013, 4.013, 4.257], [-4.013, 8.027, 4.257], [0.0, 0.0, 4.257], [0.065, 6.029, 5.682], [-0.054, 10.023, 5.706], [-4.011, 6.014, 5.645], [-4.017, 10.047, 5.746], [-0.019, 2.0, 5.667], [-6.02, 6.009, 7.047], [-1.985, 5.986, 7.015], [-2.031, 1.987, 7.092], [2.028, 6.118, 7.239], [-2.041, 10.001, 7.231], [1.993, 3.958, 8.557], [-2.042, 4.007, 8.481], [-6.06, 4.122, 8.66], [-2.068, 7.827, 8.603], [2.034, 8.242, 8.811], [0.211, 6.409, 9.611], [-0.385, 9.574, 9.776], [-4.215, 10.271, 10.018], [-0.075, 3.668, 9.983], [-3.97, 4.332, 10.006], [-4.115, 7.512, 10.04], [0.11, 1.033, 10.158], [2.338, 7.887, 11.994], [-0.438, 7.96, 12.046], [-3.194, 5.883, 12.094], [-2.886, 8.82, 12.097], [-6.585, 3.527, 12.136], [-0.364, 5.297, 12.201], [-5.647, 9.026, 12.151], [-3.723, 2.911, 12.237], [-6.084, 6.268, 12.233], [-0.908, 2.59, 12.297], [-4.904, 4.62, 14.302], [-2.102, 4.191, 14.336], [1.107, 6.654, 14.341], [-4.143, 10.255, 14.3], [-1.291, 9.767, 14.295], [-4.424, 7.433, 14.326], [0.304, 0.973, 14.351], [-1.667, 6.95, 14.37], [-2.467, 1.4, 14.388], [0.776, 3.8, 14.44], [-3.278, 5.801, 16.509], [2.739, 7.808, 16.525], [-3.687, 2.978, 16.498], [-5.66, 9.001, 16.521], [-0.087, 8.21, 16.523], [-6.098, 6.177, 16.514], [-0.446, 5.418, 16.53], [-6.474, 3.39, 16.478], [-0.884, 2.617, 16.537], [-2.883, 8.634, 16.494], [-1.269, 9.816, 18.669], [0.74, 3.799, 18.676], [-1.668, 6.991, 18.679], [-7.68, 4.984, 18.668], [-2.086, 4.197, 18.672], [-4.098, 10.211, 18.676], [-2.452, 1.399, 18.681], [-4.465, 7.414, 18.671], [1.128, 6.62, 18.687], [-4.886, 4.612, 18.664], [-3.285, 5.801, 20.831], [2.746, 7.81, 20.829], [-3.647, 2.988, 20.824], [-5.7, 8.994, 20.863], [-0.084, 8.189, 20.824], [-6.1, 6.21, 20.83], [-0.459, 5.401, 20.876], [-6.458, 3.409, 20.812], [-0.869, 2.627, 20.857], [-2.902, 8.632, 20.817]]}, "structure_relaxed_in_r2scan": {"lattice_angstrom": [[4.013, 8.027, 0.0], [-8.027, 4.013, 0.0], [2.035, 0.076, 38.71]], "species": ["Sc", "Ag", "Ag", "Ag", "Ag", "Ag", "Ag", "Ag", "Sc", "Ag", "Ag", "Ag", "Ag", "Ag", "Ag", "Ag", "Sc", "Ge", "Ag", "Sc", "Ge", "Ge", "Ge", "Ge", "Sc", "Sc", "Ge", "Ge", "Ge", "Ge", "Ge", "Ge", "Ge", "Ge", "Ge", "Ge", "Ge", "Ge", "Ge", "Ge", "Ge", "Ge", "Ge", "Ge", "Ge", "Ge", "Ge", "Ge", "Ge", "Ge", "Ge", "Ge", "Ge", "Ge", "Ge", "Ge", "Ge", "Ge", "Ge", "Ge", "Ge", "Ge", "Ge", "Ge", "Ge", "Ge", "Ge", "Ge", "Ge", "Ge", "Ge", "Ge", "Ge", "Ge", "Ge", "Ge", "Ge", "Ge", "Ge", "Ge", "Ge", "Ge", "Ge", "Ge", "Ge", "Ge", "Ge", "Ge", "Ge", "Ge", "Ge", "Ge", "Ge", "Ge", "Ge", "Ge", "Sc", "Sc", "Ag", "Ge", "Ge", "Ge", "Ge", "Sc", "Ge", "Sc", "Ag", "Ag", "Ag", "Ag", "Ag", "Ag", "Ag", "Ag", "Ag", "Ag", "Ag", "Sc", "Ag", "Ag", "Ag", "Ag", "Sc", "Sc", "Sc", "Ag", "Ag", "Ag", "Ag", "Ag", "Ag", "Ag", "Ag", "Sc", "Sc", "Ag", "Ag", "Ag", "Ag", "Ag", "Ag", "Ag", "Ag", "Sc", "Sc", "Ag", "Ag", "Ag", "Ag", "Ag", "Ag", "Ag", "Ag"], "cartesian_positions_angstrom": [[-3.267, 9.728, -15.802], [-1.69, 0.86, -15.768], [-3.762, 6.894, -15.71], [-0.439, 9.392, -15.705], [1.502, 3.299, -15.7], [-0.926, 6.587, -15.694], [-6.937, 4.554, -15.673], [1.888, 6.119, -15.73], [-1.327, 3.689, -15.636], [-4.19, 4.155, -15.607], [-5.009, 8.511, -13.664], [-2.12, 8.18, -13.604], [0.262, 4.988, -13.628], [-4.401, 11.189, -13.547], [-5.64, 2.899, -13.428], [-2.599, 5.451, -13.513], [0.804, 7.88, -13.565], [-0.476, 1.766, -13.417], [-2.888, 2.765, -13.374], [-5.693, 5.753, -13.264], [-0.04, 9.414, -11.406], [-3.864, 6.855, -11.506], [0.095, 6.468, -11.357], [-4.043, 9.474, -11.388], [-0.365, 3.525, -11.287], [0.134, 0.273, -10.978], [-6.021, 6.167, -10.243], [-2.04, 1.862, -9.98], [-1.971, 6.166, -10.0], [-1.988, 9.98, -10.01], [2.02, 6.011, -9.884], [-2.01, 4.012, -8.625], [-6.009, 4.1, -8.671], [2.002, 3.972, -8.524], [2.053, 8.003, -8.414], [-1.986, 8.068, -8.437], [-4.019, 4.037, -7.183], [-0.024, 4.004, -7.124], [-7.947, 4.017, -7.085], [-4.02, 8.015, -7.08], [0.013, 8.027, -7.042], [0.001, 10.066, -5.694], [-4.015, 6.01, -5.685], [-4.007, 10.028, -5.673], [0.0, 2.013, -5.674], [0.001, 6.001, -5.671], [2.007, 6.02, -4.257], [-2.007, 2.007, -4.257], [-2.007, 6.02, -4.257], [-2.007, 10.033, -4.257], [-6.02, 6.02, -4.257], [2.007, 8.027, -2.838], [-2.007, 4.013, -2.838], [-2.007, 8.027, -2.838], [-6.02, 4.013, -2.838], [-6.02, 8.027, -2.838], [-4.013, 8.027, -1.419], [0.0, 0.0, -1.419], [0.0, 4.013, -1.419], [0.0, 8.027, -1.419], [-4.013, 4.013, -1.419], [-4.013, 10.033, 0.0], [0.0, 2.007, 0.0], [0.0, 6.02, 0.0], [0.0, 10.033, 0.0], [-4.013, 6.02, 0.0], [-2.007, 6.02, 1.419], [-2.007, 10.033, 1.419], [-6.02, 6.02, 1.419], [2.007, 6.02, 1.419], [-2.007, 2.007, 1.419], [-2.007, 8.027, 2.838], [-6.02, 4.013, 2.838], [-6.02, 8.027, 2.838], [2.007, 8.027, 2.838], [-2.007, 4.013, 2.838], [0.0, 4.013, 4.257], [0.0, 8.027, 4.257], [-4.013, 4.013, 4.257], [-4.013, 8.027, 4.257], [0.0, 0.0, 4.257], [0.065, 6.02, 5.662], [-0.017, 10.029, 5.692], [-4.012, 6.019, 5.639], [-4.02, 10.048, 5.744], [-0.0, 2.002, 5.655], [-6.01, 6.037, 7.038], [-1.975, 5.997, 6.995], [-1.996, 1.99, 7.088], [2.005, 6.129, 7.232], [-2.006, 10.033, 7.2], [2.031, 3.971, 8.578], [-2.006, 4.017, 8.466], [-6.023, 4.157, 8.66], [-2.018, 7.864, 8.566], [2.058, 8.254, 8.854], [0.267, 6.401, 9.63], [-0.419, 9.614, 9.835], [-4.199, 10.232, 10.042], [-0.043, 3.626, 9.993], [-3.916, 4.433, 9.976], [-4.044, 7.446, 10.013], [0.164, 1.055, 10.205], [2.357, 7.885, 11.964], [-0.425, 7.932, 12.038], [-3.24, 5.876, 12.173], [-2.873, 8.783, 12.115], [-6.576, 3.488, 12.164], [-0.396, 5.296, 12.188], [-5.661, 9.005, 12.144], [-3.742, 2.97, 12.252], [-6.125, 6.244, 12.22], [-0.968, 2.619, 12.315], [-4.928, 4.636, 14.321], [-2.124, 4.189, 14.364], [1.109, 6.654, 14.332], [-4.162, 10.249, 14.302], [-1.295, 9.781, 14.322], [-4.447, 7.446, 14.329], [0.279, 0.949, 14.343], [-1.683, 6.955, 14.369], [-2.477, 1.381, 14.375], [0.758, 3.799, 14.442], [-3.305, 5.804, 16.528], [2.731, 7.812, 16.56], [-3.701, 2.972, 16.505], [-5.684, 8.999, 16.53], [-0.095, 8.215, 16.521], [-6.128, 6.183, 16.508], [-0.461, 5.417, 16.522], [-6.48, 3.392, 16.485], [-0.899, 2.62, 16.55], [-2.885, 8.639, 16.493], [-1.284, 9.814, 18.675], [0.72, 3.796, 18.679], [-1.687, 6.984, 18.675], [-7.7, 4.983, 18.679], [-2.108, 4.199, 18.678], [-4.114, 10.215, 18.679], [-2.47, 1.394, 18.691], [-4.48, 7.41, 18.669], [1.113, 6.62, 18.684], [-4.904, 4.619, 18.671], [-3.284, 5.802, 20.809], [2.727, 7.812, 20.812], [-3.666, 2.982, 20.83], [-5.705, 8.988, 20.862], [-0.104, 8.188, 20.832], [-6.106, 6.213, 20.839], [-0.455, 5.397, 20.884], [-6.466, 3.405, 20.823], [-0.867, 2.629, 20.864], [-2.905, 8.636, 20.808]]}}], "notes_on_the_results": {"notes": ["at electron barriers under 0.28 eV the Fermi level is inside r²SCAN's own conduction band, whose electrons may hold the barrier up", "in 2 of its 3 cells the two crystals have mixed, so the interface isn't abrupt: the barrier there is that of the mixed layer found, and not of the contact's own crystal and face, and the interface energy includes the heat of that reaction, as far as this thin cell and short search let it go", "the search could add or remove atoms at the chemical potentials given, as if from a reservoir, and the interface energy includes what that gained; had the two crystals been their only source, with pure elements left over, the same cells would give 0.65 J/m², or less if those elements reacted in turn"]}, "run_times": ["structure search with the learned potential PET-MAD, 3 runs (153 to 190 atoms): 564 to 857 s each on 16 vCPUs (AMD EPYC).", "r²SCAN relaxation in our DFT code (190 atoms): 312 s on 60 vCPUs (Intel Xeon).", "r²SCAN single point in our DFT code (190 atoms): 413 s on 60 vCPUs (AMD EPYC).", "r²SCAN relaxation in our DFT code, 2 runs (153 to 154 atoms): 178 to 257 s each on 16 vCPUs (AMD EPYC).", "r²SCAN single point in our DFT code, 2 runs (153 to 154 atoms): 360 to 380 s each on 60 vCPUs (AMD EPYC, Intel Xeon)."]}